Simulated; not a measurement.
{"formula": "Cu2SiO3", "space_group": "Imm2", "property": "orbital make-up of the electronic states", "method": {"name": "r²SCAN, with Löwdin's projections of the states", "program": "our DFT code", "known_error": "In our tests on 61 crystals, our DFT code and VASP agreed within 0.05 eV on a centre and 1 point on a share nine times in ten, but another choice of orbitals often changes a share by 10 to 60% of itself, and typically moves a centre by 0.1 eV, or by 0.3 for an early metal's d and 0.7 for a metal's p."}, "notes": ["Our DFT code projects the states on free atoms' orbitals, made orthogonal by Löwdin's method, and our own script averages over energy, so counts and shares are approximate.", "A shell's centre is the mean energy of the middle 80% of its filled states, over all its element's atoms, and its marks are the means around their 10% and 90% points. Its count includes its share of the bonds, so a formally empty shell has one too.", "What a shell has below the lowest energy that is counted, as in the 2s bands of N, O and F, is left out, so its count can be short.", "Energies are from the valence-band top, and states are counted down to −12 eV. A shell may have gaps between its marks, so its centre is a mean and needn't be a level. Weight in a distant band can pull a mark far out, and the centre too.", "The shares of the highest filled and the lowest empty state are means over any states that are degenerate with them. Those within 0.3 eV can differ, since a flatter band nearby can outweigh that state.", "The remaining notes are on the crystal's structure and ground state.", "r²SCAN binds monovalent Cu in oxides too weakly against divalent Cu and the metal, by about 0.1 eV for each Cu atom in our test against measurement. So it makes Cu₂O unstable against CuO and Cu, though the real one is stable.", "r²SCAN puts Cu's and Ag's filled d levels too high, so such a compound's gap is typically 0.8 to 1.5 eV too narrow, and can close."], "caution": "Some of these results are doubtful; see the notes after them.", "structure": {"cell": {"a": 2.834, "b": 10.689, "c": 4.382}, "sites": [["Cu", "4d", 0, 0.278, 0], ["Si", "2a", 0, 0, 0.0418], ["O", "2b", 0, 0.5, 0.341], ["O", "4d", 0, 0.1264, 0.2458]], "relaxed_in": "r²SCAN", "starting_structure": "a guess, made by putting other elements into a known structure and scaling its cell"}, "values": {"filled_shells": {"Cu 3d": {"electrons_per_atom": 9.7, "centre_eV": -1.42, "lower_mark_eV": -3.2, "upper_mark_eV": -0.3}, "Si 3p": {"electrons_per_atom": 0.9, "centre_eV": -7.23, "lower_mark_eV": -8.8, "upper_mark_eV": -3.6}, "O 2p": {"electrons_per_atom": 5.2, "centre_eV": -5.75, "lower_mark_eV": -8.5, "upper_mark_eV": -2.7}}, "shares_within_0.3_eV_of_the_valence_band_top_percent": {"Cu 3d": 78, "O 2p": 18, "Si 3p": 1, "the rest": 3}, "shares_within_0.3_eV_of_the_conduction_band_bottom_percent": {"Cu 3d": 31, "O 2p": 8, "the rest": 61}, "shares_of_the_highest_filled_state_percent": {"Cu 3d": 67, "O 2p": 32, "the rest": 1}, "shares_of_the_lowest_empty_state_percent": {"Cu 3d": 34, "O 2p": 4, "the rest": 62}}, "ground_state": {"method": "r²SCAN", "program": "our DFT code", "energy_above_hull_meV_per_atom": 231, "magnetic_order": "none"}, "notes_on_the_results": {"notes": ["The rest of the states lies in shells that aren't named, such as most elements' outer s, or in no orbital, as between the atoms. At the conduction-band bottom it is so large that the named shells are a poor description. Most metals' empty p shells aren't projected on, so their neighbours' counts and shares take in part of that weight.", "The remaining notes are on the crystal's structure and ground state.", "The crystal's relaxation moved far from the starting structure."]}, "run_times": {"this_property": ["Our DFT code, r²SCAN single point with density of states (6 atoms, 11×11×11 k-mesh, 20×20×20 k-mesh for the density of states): 20 s on 16 vCPUs (AMD EPYC)."]}}